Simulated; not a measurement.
{"formula": "Sr2Pb2Cu2RuO8Cl", "space_group": "P4/mmm", "property": "electric field gradients and quadrupole couplings", "method": {"name": "r²SCAN+U (U = 3 eV on Cu)", "program": "dft", "known_error": "In our tests on 74 crystals, none a known magnet or with a U, 83 quadrupole couplings lay typically 10% from the measured ones, but small ones can be far off, and in four salts with nearly degenerate d orbitals Fe's Mössbauer splittings were mostly 1.6 to 3 times too large."}, "notes": ["The gradients are for atoms at rest. Vzz is the tensor's principal value of largest size. A coupling is the size of eQVzz/h, for the isotope's tabulated quadrupole moment Q (Stone, IAEA, INDC(NDS)-0833, 2021). A site's number counts its element's sites in the structure's order.", "Spin–orbit coupling is left out, which can move the gradients at and beside Pb. In our tests it moved some heavy elements' by next to nothing, and Bi's in Bi₂Se₃ by over half.", "We haven't compared a gradient at Pb with measurement, so the known error doesn't cover it.", "The gradients are those of the magnetic state, whose order, uneven filling of the orbitals or slight distortion can give a site a gradient or an asymmetry that the structure's symmetry forbids. Where it makes a site's atoms differ, the largest is given. An NQR line leaves out the hyperfine field of that order, which would split it.", "The remaining notes are on the crystal's structure and ground state.", "The magnetic orders were compared without spin–orbit coupling, which is strong on Ru, and can change which is lowest.", "r²SCAN+U can choose the wrong magnetic order, or give one to a crystal that really has none.", "Where Cu is beyond divalent, the gap and the moments can be false: r²SCAN with a U gave both to LaCuO₃, whose films are paramagnetic metals (Wang et al., arXiv:2504.07369, 2025)."], "caution": "The crystal's structure or ground state is in some doubt; see the notes after the results.", "values": {"sites": {"Sr": {"Vzz_1e21_V_per_m2": 2.4, "asymmetry": 0.0, "isotope": "87Sr", "quadrupole_coupling_size_MHz": 17.7, "highest_NQR_line_MHz": 2.95}, "Pb": {"Vzz_1e21_V_per_m2": -19.9, "asymmetry": 0.0}, "Cu": {"Vzz_1e21_V_per_m2": -12.7, "asymmetry": 0.0, "Vzz_axis": "along c", "isotope": "63Cu", "quadrupole_coupling_size_MHz": 67.6, "highest_NQR_line_MHz": 33.8}, "Ru": {"Vzz_1e21_V_per_m2": -15.4, "asymmetry": 0.0, "isotope": "101Ru", "quadrupole_coupling_size_MHz": 171, "highest_NQR_line_MHz": 51.4}, "O1": {"Vzz_1e21_V_per_m2": 11.0, "asymmetry": 0.2, "isotope": "17O", "quadrupole_coupling_size_MHz": 6.82, "highest_NQR_line_MHz": 2.03}, "O2": {"Vzz_1e21_V_per_m2": 6.42, "asymmetry": 0.0, "isotope": "17O", "quadrupole_coupling_size_MHz": 3.98, "highest_NQR_line_MHz": 1.19}, "O3": {"Vzz_1e21_V_per_m2": 6.6, "asymmetry": 0.2, "isotope": "17O", "quadrupole_coupling_size_MHz": 4.08, "highest_NQR_line_MHz": 1.22}, "Cl": {"Vzz_1e21_V_per_m2": 2.72, "asymmetry": 0.0, "isotope": "35Cl", "quadrupole_coupling_size_MHz": 5.37, "highest_NQR_line_MHz": 2.68}}}, "structure": {"cell": {"a": 3.877, "c": 15.343}, "sites": [["Sr", "2g", 0, 0, 0.1449], ["Pb", "2g", 0, 0, 0.3751], ["Cu", "2h", 0.5, 0.5, 0.269], ["Ru", "1c", 0.5, 0.5, 0], ["O", "2f", 0, 0.5, 0], ["O", "2h", 0.5, 0.5, 0.1255], ["O", "4i", 0, 0.5, 0.2788], ["Cl", "1d", 0.5, 0.5, 0.5]], "relaxed_in": "r²SCAN+U (U = 3 eV on Cu)", "starting_structure": "a calculated one from the Materials Project"}, "ground_state": {"method": "r²SCAN+U", "program": "dft", "energy_above_hull_meV_per_atom": 20, "magnetic_order": "antiferromagnetic"}, "notes_on_the_results": {"notes": ["By Löwdin's projections, Cu's d orbitals hold 9.31 electrons, and dxy + dx²−y² − (dxz + dyz)/2 − dz² is −0.58, with z along the axis of Vzz. These counts move charge from anions to cations, so they compare only between sites with like neighbours, and to about 0.03 electron. A positive imbalance makes Vzz more positive, but uneven p orbitals, which aren't counted, often outweigh it.", "The remaining notes are on the crystal's structure and ground state.", "The crystal's relaxation began in space group Amm2 with 16 atoms in the primitive cell, and ended within 0.03 Å of the higher symmetry of space group P4/mmm.", "The electrons with a U may settle in several states, and this is the lowest that a search found in this cell.", "The ground state's band edges weren't searched for again with spin–orbit coupling, so its gap with that may be too wide.", "The crystal has moments on Ru, which has no U, and in our tests on such compounds the gap in r²SCAN+U was typically a third of HSE06's."]}, "run_times": {"this_property": ["r²SCAN+U single point with electric field gradients (32 atoms, 100 k-points, spin-polarised): 62 s on 16 vCPUs (Intel Xeon).", "r²SCAN+U single point (32 atoms, 100 k-points, spin-polarised): 4.2 min on 16 vCPUs (Intel Xeon).", "Together these used 83 vCPU-minutes."]}}